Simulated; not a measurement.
{"formula": "SrPtSnGe2", "space_group": "I4mm", "property": "orbital make-up of the electronic states", "method": {"name": "r²SCAN, with Löwdin's projections of the states", "program": "our DFT code", "known_error": "In our tests on 61 crystals, our DFT code and VASP agreed within 0.05 eV on a centre and 1 point on a share nine times in ten, but another choice of orbitals often changes a share by 10 to 60% of itself, and typically moves a centre by 0.1 eV, or by 0.3 for an early metal's d and 0.7 for a metal's p."}, "notes": ["Our DFT code projects the states on free atoms' orbitals, made orthogonal by Löwdin's method, and our own script averages over energy, so counts and shares are approximate.", "A shell's centre is the mean energy of the middle 80% of its filled states, over all its element's atoms, and its marks are the means around their 10% and 90% points. Its count includes its share of the bonds, so a formally empty shell has one too.", "Energies are from the Fermi level, and states are counted down to −12 eV, or −17 for Sn 5s, Sn 5p, Ge 4s and Ge 4p. A shell may have gaps between its marks, so its centre is a mean and needn't be a level. Weight in a distant band can pull a mark far out, and the centre too.", "Densities of states are of both spins, and are converged to about 5%, except beside narrow peaks and in dips. Those at the Fermi level are averaged over about 0.1 eV, so beside a steep edge they take in its tail.", "The rest of the states lies in shells that aren't named, such as most elements' outer s, or in no orbital, as between the atoms. Most metals' empty p shells aren't projected on, so their neighbours' counts and shares take in part of that weight.", "The empty d shell of Sr is projected on for the shares, and not for the counts.", "The d shell of Sr is wide enough to take in part of the neighbours' states, so its weight at the Fermi level can be too high.", "These states are calculated without spin–orbit coupling, which would split Pt 5d and Sn 5p."], "structure": {"cell": {"a": 4.655, "c": 10.412}, "sites": [["Sr", "2a", 0, 0, 0], ["Pt", "2a", 0, 0, 0.3472], ["Sn", "2a", 0, 0, 0.601], ["Ge", "4b", 0, 0.5, 0.2539]], "relaxed_in": "r²SCAN", "starting_structure": "a calculated one from the Open Quantum Materials Database"}, "values": {"filled_shells": {"Pt 5d": {"electrons_per_atom": 9.0, "centre_eV": -3.9, "lower_mark_eV": -5.5, "upper_mark_eV": -2.1}, "Sn 5s": {"electrons_per_atom": 1.5, "centre_eV": -7.56, "lower_mark_eV": -10.9, "upper_mark_eV": -2.8}, "Sn 5p": {"electrons_per_atom": 2.9, "centre_eV": -3.27, "lower_mark_eV": -8.4, "upper_mark_eV": -0.7}, "Ge 4s": {"electrons_per_atom": 1.6, "centre_eV": -8.43, "lower_mark_eV": -11.1, "upper_mark_eV": -2.2}, "Ge 4p": {"electrons_per_atom": 2.9, "centre_eV": -3.4, "lower_mark_eV": -7.5, "upper_mark_eV": -0.8}}, "states_at_the_fermi_level_per_eV_per_atom": 0.34, "mean_states_per_eV_per_atom_in_ranges_from_the_fermi_level": {"−1.5 to 0 eV": 0.41, "−0.3 to 0 eV": 0.37, "0 to 0.3 eV": 0.33, "0 to 1.5 eV": 0.26}, "shares_at_the_fermi_level_percent": {"Ge 4p": 40, "Sn 5p": 20, "Pt 5d": 14, "Sr 4d": 11, "Ge 4s": 7, "Sn 5s": 2, "the rest": 7}, "states_at_the_fermi_level_per_eV_per_atom_of_its_element": {"Sr 4d": 0.18, "Pt 5d": 0.24, "Sn 5s": 0.033, "Sn 5p": 0.34, "Ge 4s": 0.059, "Ge 4p": 0.34}}, "ground_state": {"method": "r²SCAN", "program": "our DFT code", "energy_above_hull_meV_per_atom": 32, "magnetic_order": "none"}, "notes_on_the_results": {"notes": ["Within 1.5 eV of the Fermi level the density of states, per eV and atom and averaged over about 0.1 eV, is highest (0.55) at −1.15 eV. Within 1.5 eV of the Fermi level it is lowest (0.15) at +1.00 eV."]}, "run_times": {"this_property": ["Our DFT code, r²SCAN single point with density of states, 2 runs (5 atoms, 9×9×9 k-mesh, 16×16×16 k-mesh for the density of states): 61 to 64 s each on 4 vCPUs (AMD EPYC).", "Of these, the runs added for the analysis of the shells (methods run: r²SCAN) used 4.3 vCPU-minutes.", "Of these, the runs added for the analysis of the Fermi level (methods run: r²SCAN) used 4.1 vCPU-minutes.", "A calculation may also rest on runs that weren't added for it."]}}